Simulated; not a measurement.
{"formula": "BiSbF8", "space_group": "P2_1/m", "property": "infrared spectrum", "method": {"name": "r²SCAN+rVV10, from the harmonic vibrations at Γ and the Born charges, with the response to a field in r²SCAN", "program": "dft", "known_error": "In our tests of r²SCAN on 200 measured infrared and Raman lines of 41 crystals, half of the frequencies were within 1.6% and nine in ten within 7%, soft ones worst, but no intensity was compared with a measurement."}, "notes": ["By symmetry, the optical modes are 18Ag + 12Bg, seen in Raman spectra alone; and 11Au + 16Bu, seen in infrared spectra alone.", "Only a few kinds of bond are examined in naming a mode's motion, so it may also stretch others.", "The lines are at their harmonic, transverse frequencies. Stability away from Γ wasn't calculated. Intensities are areas, averaged over directions and for a mole of the formula as it's written. A relative one has the largest as 100, and is null where symmetry forbids the line. Brackets give the direction of the field that is absorbed. Only the main shares of the kinetic energy are given.", "The values leave out spin–orbit coupling.", "The remaining notes are on the crystal's structure and ground state.", "Without spin–orbit coupling, the gap in r²SCAN+rVV10 of a compound of Pb, Bi or Po can be far wider than the real one, as it is in PbTe and Bi₂Te₃.", "With spin–orbit coupling a gap in r²SCAN+rVV10 is usually too narrow, so it needn't be nearer the real one than the gap without."], "caution": "The crystal's structure or ground state is in some doubt; see the notes after the results.", "values": {"infrared_active_lines": 27, "strongest_line_cm-1": 193, "its_intensity_km_per_mol": 584, "total_intensity_km_per_mol": 2710, "highest_polar_longitudinal_frequency_cm-1": 710, "lines": [{"frequency_cm-1": 46, "symmetry": "Bg", "relative_intensity": null, "raman_active": true, "kinetic_energy": "F 91%", "motion": "turns SbF₆ groups"}, {"frequency_cm-1": 55, "symmetry": "Ag", "relative_intensity": null, "raman_active": true, "kinetic_energy": "Bi 65%, Sb 21%"}, {"frequency_cm-1": 66, "symmetry": "Au (∥ b)", "relative_intensity": 1, "raman_active": false, "kinetic_energy": "F 65%, Bi 25%"}, {"frequency_cm-1": 71, "symmetry": "Bg", "relative_intensity": null, "raman_active": true, "kinetic_energy": "F 73%, Sb 26%"}, {"frequency_cm-1": 71, "symmetry": "Bu (⊥ b)", "relative_intensity": 3, "raman_active": false, "kinetic_energy": "F 58%, Bi 28%"}, {"frequency_cm-1": 74, "symmetry": "Au (∥ b)", "relative_intensity": 20, "raman_active": false, "kinetic_energy": "F 64%, Bi 26%"}, {"frequency_cm-1": 84, "symmetry": "Ag", "relative_intensity": null, "raman_active": true, "kinetic_energy": "F 47%, Bi 27%, Sb 26%", "motion": "shifts SbF₆ groups"}, {"frequency_cm-1": 88, "symmetry": "Bg", "relative_intensity": null, "raman_active": true, "kinetic_energy": "F 79%, Sb 19%", "motion": "turns SbF₆ groups"}, {"frequency_cm-1": 91, "symmetry": "Ag", "relative_intensity": null, "raman_active": true, "kinetic_energy": "F 58%, Sb 40%", "motion": "shifts SbF₆ groups"}, {"frequency_cm-1": 97, "symmetry": "Bu (⊥ b)", "relative_intensity": 11, "raman_active": false, "kinetic_energy": "Bi 46%, F 28%, Sb 25%"}, {"frequency_cm-1": 100, "symmetry": "Ag", "relative_intensity": null, "raman_active": true, "kinetic_energy": "Bi 93%"}, {"frequency_cm-1": 105, "symmetry": "Ag", "relative_intensity": null, "raman_active": true, "kinetic_energy": "F 76%, Sb 18%"}, {"frequency_cm-1": 109, "symmetry": "Au (∥ b)", "relative_intensity": 0, "raman_active": false, "kinetic_energy": "F 100%", "motion": "turns SbF₆ groups"}, {"frequency_cm-1": 140, "symmetry": "Bu (⊥ b)", "relative_intensity": 8, "raman_active": false, "kinetic_energy": "F 78%, Bi 15%", "motion": "turns SbF₆ groups"}, {"frequency_cm-1": 147, "symmetry": "Bg", "relative_intensity": null, "raman_active": true, "kinetic_energy": "Bi 83%, F 16%"}, {"frequency_cm-1": 148, "symmetry": "Au (∥ b)", "relative_intensity": 2, "raman_active": false, "kinetic_energy": "F 97%"}, {"frequency_cm-1": 159, "symmetry": "Ag", "relative_intensity": null, "raman_active": true, "kinetic_energy": "F 97%"}, {"frequency_cm-1": 162, "symmetry": "Bu (⊥ b)", "relative_intensity": 11, "raman_active": false, "kinetic_energy": "F 93%", "motion": "bends SbF₆ groups"}, {"frequency_cm-1": 163, "symmetry": "Bg", "relative_intensity": null, "raman_active": true, "kinetic_energy": "F 100%"}, {"frequency_cm-1": 191, "symmetry": "Bg", "relative_intensity": null, "raman_active": true, "kinetic_energy": "F 95%", "motion": "bends SbF₆ groups"}, {"frequency_cm-1": 193, "symmetry": "Au (∥ b)", "relative_intensity": 100, "raman_active": false, "kinetic_energy": "F 90%", "motion": "stretches Bi–F"}, {"frequency_cm-1": 201, "symmetry": "Au (∥ b)", "relative_intensity": 0, "raman_active": false, "kinetic_energy": "F 96%"}, {"frequency_cm-1": 203, "symmetry": "Ag", "relative_intensity": null, "raman_active": true, "kinetic_energy": "F 99%", "motion": "bends SbF₆ groups"}, {"frequency_cm-1": 207, "symmetry": "Ag", "relative_intensity": null, "raman_active": true, "kinetic_energy": "F 98%", "motion": "bends SbF₆ groups"}, {"frequency_cm-1": 208, "symmetry": "Bu (⊥ b)", "relative_intensity": 0, "raman_active": false, "kinetic_energy": "F 97%", "motion": "bends SbF₆ groups"}, {"frequency_cm-1": 219, "symmetry": "Bu (⊥ b)", "relative_intensity": 13, "raman_active": false, "kinetic_energy": "F 92%", "motion": "bends SbF₆ groups"}, {"frequency_cm-1": 241, "symmetry": "Ag", "relative_intensity": null, "raman_active": true, "kinetic_energy": "F 99%", "motion": "stretches Bi–F"}, {"frequency_cm-1": 253, "symmetry": "Au (∥ b)", "relative_intensity": 2, "raman_active": false, "kinetic_energy": "F 92%", "motion": "bends SbF₆ groups"}, {"frequency_cm-1": 254, "symmetry": "Bu (⊥ b)", "relative_intensity": 33, "raman_active": false, "kinetic_energy": "F 82%, Sb 16%", "motion": "bends SbF₆ groups"}, {"frequency_cm-1": 257, "symmetry": "Au (∥ b)", "relative_intensity": 3, "raman_active": false, "kinetic_energy": "F 91%", "motion": "bends SbF₆ groups"}, {"frequency_cm-1": 267, "symmetry": "Bg", "relative_intensity": null, "raman_active": true, "kinetic_energy": "F 93%", "motion": "bends SbF₆ groups"}, {"frequency_cm-1": 270, "symmetry": "Bu (⊥ b)", "relative_intensity": 26, "raman_active": false, "kinetic_energy": "F 77%, Sb 23%", "motion": "bends SbF₆ groups"}, {"frequency_cm-1": 272, "symmetry": "Bg", "relative_intensity": null, "raman_active": true, "kinetic_energy": "F 92%", "motion": "bends SbF₆ groups"}, {"frequency_cm-1": 274, "symmetry": "Ag", "relative_intensity": null, "raman_active": true, "kinetic_energy": "F 83%, Sb 17%", "motion": "bends SbF₆ groups"}, {"frequency_cm-1": 286, "symmetry": "Ag", "relative_intensity": null, "raman_active": true, "kinetic_energy": "F 78%, Sb 21%", "motion": "bends SbF₆ groups"}, {"frequency_cm-1": 296, "symmetry": "Bu (⊥ b)", "relative_intensity": 3, "raman_active": false, "kinetic_energy": "F 89%", "motion": "bends SbF₆ groups"}, {"frequency_cm-1": 300, "symmetry": "Bg", "relative_intensity": null, "raman_active": true, "kinetic_energy": "F 91%", "motion": "bends SbF₆ groups"}, {"frequency_cm-1": 306, "symmetry": "Au (∥ b)", "relative_intensity": 5, "raman_active": false, "kinetic_energy": "F 99%", "motion": "bends SbF₆ groups"}, {"frequency_cm-1": 310, "symmetry": "Bg", "relative_intensity": null, "raman_active": true, "kinetic_energy": "F 99%", "motion": "stretches Bi–F"}, {"frequency_cm-1": 311, "symmetry": "Ag", "relative_intensity": null, "raman_active": true, "kinetic_energy": "F 90%", "motion": "bends SbF₆ groups"}, {"frequency_cm-1": 320, "symmetry": "Au (∥ b)", "relative_intensity": 5, "raman_active": false, "kinetic_energy": "F 97%", "motion": "stretches Bi–F"}, {"frequency_cm-1": 328, "symmetry": "Bu (⊥ b)", "relative_intensity": 11, "raman_active": false, "kinetic_energy": "F 89%", "motion": "stretches Bi–F"}, {"frequency_cm-1": 393, "symmetry": "Ag", "relative_intensity": null, "raman_active": true, "kinetic_energy": "F 98%", "motion": "stretches Bi–F"}, {"frequency_cm-1": 394, "symmetry": "Bg", "relative_intensity": null, "raman_active": true, "kinetic_energy": "F 95%", "motion": "stretches Bi–F"}, {"frequency_cm-1": 413, "symmetry": "Bu (⊥ b)", "relative_intensity": 13, "raman_active": false, "kinetic_energy": "F 95%", "motion": "stretches Bi–F"}, {"frequency_cm-1": 523, "symmetry": "Ag", "relative_intensity": null, "raman_active": true, "kinetic_energy": "F 97%", "motion": "stretches Sb–F antisymmetrically"}, {"frequency_cm-1": 527, "symmetry": "Bu (⊥ b)", "relative_intensity": 27, "raman_active": false, "kinetic_energy": "F 96%", "motion": "stretches Sb–F antisymmetrically"}, {"frequency_cm-1": 545, "symmetry": "Ag", "relative_intensity": null, "raman_active": true, "kinetic_energy": "F 100%", "motion": "stretches Sb–F antisymmetrically"}, {"frequency_cm-1": 586, "symmetry": "Bu (⊥ b)", "relative_intensity": 4, "raman_active": false, "kinetic_energy": "F 99%", "motion": "stretches Sb–F antisymmetrically"}, {"frequency_cm-1": 611, "symmetry": "Bu (⊥ b)", "relative_intensity": 71, "raman_active": false, "kinetic_energy": "F 81%, Sb 19%", "motion": "stretches Sb–F antisymmetrically"}, {"frequency_cm-1": 616, "symmetry": "Ag", "relative_intensity": null, "raman_active": true, "kinetic_energy": "F 80%, Sb 20%", "motion": "stretches Sb–F antisymmetrically"}, {"frequency_cm-1": 623, "symmetry": "Bu (⊥ b)", "relative_intensity": 12, "raman_active": false, "kinetic_energy": "F 97%", "motion": "stretches Sb–F"}, {"frequency_cm-1": 632, "symmetry": "Ag", "relative_intensity": null, "raman_active": true, "kinetic_energy": "F 97%", "motion": "stretches Sb–F"}, {"frequency_cm-1": 633, "symmetry": "Au (∥ b)", "relative_intensity": 51, "raman_active": false, "kinetic_energy": "F 79%, Sb 21%", "motion": "stretches Sb–F antisymmetrically"}, {"frequency_cm-1": 636, "symmetry": "Bg", "relative_intensity": null, "raman_active": true, "kinetic_energy": "F 78%, Sb 22%", "motion": "stretches Sb–F antisymmetrically"}, {"frequency_cm-1": 686, "symmetry": "Bu (⊥ b)", "relative_intensity": 27, "raman_active": false, "kinetic_energy": "F 86%", "motion": "stretches Sb–F antisymmetrically"}, {"frequency_cm-1": 688, "symmetry": "Ag", "relative_intensity": null, "raman_active": true, "kinetic_energy": "F 84%, Sb 16%", "motion": "stretches Sb–F antisymmetrically"}]}, "structure": {"cell": {"a": 6.265, "b": 6.631, "c": 7.128, "beta": 105.08}, "sites": [["Bi", "2e", 0.0764, 0.25, 0.4198], ["Sb", "2e", 0.6902, 0.25, 0.8118], ["F", "2e", -0.0454, 0.25, 0.7208], ["F", "2e", 0.446, 0.25, -0.0863], ["F", "2e", 0.506, 0.25, 0.5545], ["F", "2e", 0.8831, 0.25, 0.0679], ["F", "4f", 0.1954, 0.5309, 0.6088], ["F", "4f", 0.2868, 0.4659, 0.1986]], "relaxed_in": "r²SCAN+rVV10", "starting_structure": "a guess, made by putting other elements into another crystal's structure, and relaxing or resizing it with learned potentials"}, "ground_state": {"method": "r²SCAN+rVV10", "program": "dft", "energy_above_hull_meV_per_atom": 0, "magnetic_order": "none"}, "notes_on_the_results": {"notes": ["The Born charges, as means over directions and each element's atoms, are 4.30 for Bi, 4.39 for Sb and −1.09 for F. A line's dipole needn't follow from the mean Born charges, since their principal values run from 3.56 to 5.33 for Bi and from −2.43 to −0.50 for F.", "The remaining notes are on the crystal's structure and ground state.", "The crystal's relaxation moved far from the starting structure.", "An estimate puts this formula's other structure higher. It rests on a stored DFT result in the DFT code's r²SCAN+D4, shifted by a fit to the scale of the DFT code's r²SCAN+rVV10. Only the shift depends on a structure that a learned potential relaxed."]}, "run_times": {"this_property": ["r²SCAN+rVV10 finite-difference Γ-point phonons with their ground state (20 atoms, 36 k-points): 2.7 min on 16 vCPUs (Intel Xeon).", "r²SCAN DFPT permittivity and Born charges with their ground state (20 atoms, 36 k-points, further k-points of its own for the field's response): 15 s on 16 vCPUs (AMD EPYC).", "Together these used 47 vCPU-minutes."]}}